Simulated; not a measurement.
{"material": "amorphous Si₆₀La₂₁Ca₁₉ oxynitride with 34% N", "family": "silicate glasses and oxynitrides", "design": {"base": "Si", "second": "Ca", "second_percent": 19, "third": "La", "third_percent": 21, "fourth": null, "fourth_percent": 0, "nitrogen": 34}, "nominal_atomic_percent": {"Ca": 7.73, "La": 8.55, "N": 20.16, "O": 39.14, "Si": 24.42}, "method": "One cell of this glass, which learned potentials quenched from the melt and DFT then relaxed. One cell's values scatter about the glass's. Springs kept the hot anions from pairing. So fast a quench leaves more disorder than a real glass has, and the composition may really crystallise or unmix. VASP then calculated the cells in r²SCAN+rVV10 at one k-point, without spin. A cell counts as relaxed if no force is over 0.15 eV/Å. A learned potential proposes how the ions follow a strain or a field, and directions in which it slides are pinned. That can leave one cell's modulus a fifth too high. The moduli are Voigt's averages, an upper bound. Neighbours are counted within 1.32 times the cation's usual distance to its three nearest anions, and their means are over the cations. The mean bond length averages each kind of bond's median. The formation energy is from the elements' crystals and molecules, whose runs had their own cutoff and k-meshes, with no correction. The electrons' responses are plain r²SCAN's. The spectrum is of independent electrons on a finer mesh, with the empty bands raised by HSE06's shift. Tauc's line is fitted where α is 30,000 to 200,000 per cm, and no gap is given where it ends well below the cells' lowest transitions. The index is at 633 nm, from ε∞ in a finite field, with that spectrum's dispersion.", "check_against_measurements": {"summary": "Against measurements on dense films and bulk glasses of oxides and oxynitrides, this method's mean error, and its root-mean-square error in a change, were: density 1% low and 5% (45 cases); Young's modulus 18% low and 21% (29 cases); index 1% high and 3% (34 cases); dielectric constant κ 3% low and 37% (76 cases); Tauc gap 13% low and 23% (31 cases, and 1 with no value). Over amorphous materials of all sorts, they were 1% high and 2% for 50 bond lengths, and 1% high and 13% for 53 coordination numbers. No formation energy or thermal conductivity was compared.", "properties": {"density": {"bar": "met", "least_change_taken_as_resolved": "12%"}, "Young's modulus": {"bar": "missed, with an error in a change of 21% (23% among films), against a bar of 11% and 64% for predicting no change", "least_change_taken_as_resolved": "26%"}, "refractive index": {"bar": "missed, with an error in a change of 4.1% among films, against a bar of 3.5% and 19% for predicting no change", "least_change_taken_as_resolved": "7%"}, "dielectric constant κ": {"bar": "missed, with an error in a change of 37% (45% among films), against a bar of 15% and 90% for predicting no change", "least_change_taken_as_resolved": "57%"}, "Tauc gap": {"bar": "missed, with an error in a change of 23%, against a bar of 9% and 39% for predicting no change", "least_change_taken_as_resolved": "26%"}, "mean bond length": {"bar": "missed, with an error in a change of 2.7% among films, against a bar of 2% and 22% for predicting no change", "least_change_taken_as_resolved": "4%"}, "mean coordination number": {"bar": "missed, with an error in a change of 13% (15% among films), against a bar of 10% and 69% for predicting no change", "least_change_taken_as_resolved": "17%"}}}, "atoms_in_the_cell": {"Ca": 8, "La": 9, "N": 21, "O": 40, "Si": 25}, "density_g_per_cm3": 3.651, "youngs_modulus_gpa": 85.642, "mean_coordination": 4.881, "mean_bond_length_angstrom": 2.102, "formation_energy_ev_per_atom": -2.539, "bulk_modulus_gpa": 66.297, "shear_modulus_gpa": 33.332, "failures": [], "structure_from_the_learned_potential": {"cubic_cell_side_angstrom": 11.36, "positions_angstrom": {"Ca": [[0.112, 1.985, 2.352], [2.892, 4.171, 8.467], [5.73, 10.59, 4.157], [0.19, 9.763, 0.474], [3.006, 7.45, 9.701], [10.973, 1.445, 8.179], [9.312, 6.738, 10.534], [9.398, 10.334, 4.088]], "La": [[11.291, 8.969, 6.965], [5.806, 1.689, 0.468], [8.065, 6.694, 3.732], [3.564, 7.867, 2.286], [6.371, 9.765, 0.499], [5.751, 11.037, 7.972], [5.193, 2.798, 5.822], [3.638, 8.713, 6.103], [8.479, 3.87, 1.247]], "N": [[6.417, 6.28, 10.214], [11.354, 8.985, 4.21], [0.405, 2.049, 6.032], [8.605, 2.048, 8.872], [5.297, 4.854, 7.993], [1.771, 6.395, 0.111], [1.838, 10.895, 5.216], [8.501, 1.425, 0.253], [1.915, 9.94, 2.3], [5.501, 7.796, 0.972], [1.495, 7.164, 5.483], [8.271, 8.476, 5.15], [4.853, 4.276, 3.934], [7.924, 9.867, 7.68], [7.161, 0.005, 2.369], [6.982, 7.235, 7.613], [1.943, 1.066, 1.197], [9.14, 1.591, 2.902], [4.146, 2.821, 1.55], [0.608, 3.792, 3.841], [3.946, 5.013, 10.387]], "O": [[10.783, 7.614, 0.666], [6.539, 5.345, 5.674], [7.733, 8.554, 10.031], [7.939, 4.586, 7.882], [3.509, 5.348, 1.79], [6.567, 3.609, 10.08], [9.239, 10.831, 9.847], [0.082, 0.233, 3.759], [6.815, 1.411, 4.776], [1.203, 7.041, 2.667], [2.793, 2.225, 4.932], [2.442, 6.246, 7.809], [9.057, 4.446, 10.298], [3.943, 6.213, 5.653], [9.189, 4.51, 3.385], [7.97, 6.482, 1.147], [5.89, 9.389, 6.223], [11.012, 5.192, 1.727], [1.749, 2.181, 8.782], [6.748, 0.21, 10.005], [2.063, 4.344, 6.131], [4.325, 1.999, 8.041], [3.217, 11.186, 8.872], [5.235, 8.742, 9.206], [9.703, 10.53, 1.575], [3.686, 0.401, 3.318], [4.329, 10.806, 1.05], [2.17, 8.978, 7.947], [5.987, 4.955, 1.363], [6.761, 2.723, 2.411], [2.001, 9.417, 10.496], [10.635, 6.326, 4.153], [10.026, 8.427, 8.913], [3.641, 1.835, 10.558], [4.04, 9.138, 4.054], [1.932, 3.676, 0.273], [0.533, 10.795, 8.651], [10.533, 11.025, 6.16], [5.688, 6.909, 3.763], [4.414, 0.35, 5.793]], "Si": [[3.146, 1.462, 9.025], [1.929, 10.139, 9.079], [6.392, 6.431, 0.638], [8.325, 0.863, 10.028], [6.688, 5.537, 7.334], [3.132, 0.605, 4.833], [0.506, 6.557, 1.198], [4.678, 4.239, 2.251], [0.323, 0.527, 5.427], [6.482, 7.695, 9.216], [7.383, 8.681, 6.555], [5.47, 4.89, 9.693], [2.833, 2.35, 0.608], [8.754, 0.464, 1.644], [5.191, 5.715, 4.687], [0.526, 7.402, 4.139], [1.074, 10.177, 3.719], [2.817, 5.096, 0.275], [10.785, 4.85, 3.375], [1.356, 3.148, 5.193], [2.952, 11.239, 1.869], [7.467, 1.542, 3.291], [8.111, 3.631, 9.243], [8.795, 9.47, 9.033], [2.368, 5.96, 6.235]]}}, "structure_relaxed_by_dft": {"cubic_cell_side_angstrom": 11.341, "positions_angstrom": {"Ca": [[0.091, 1.999, 2.314], [2.908, 4.168, 8.422], [5.7, 10.565, 4.133], [0.17, 9.759, 0.463], [3.004, 7.453, 9.698], [10.954, 1.471, 8.151], [9.296, 6.732, 10.527], [9.356, 10.346, 4.105]], "La": [[11.205, 8.973, 6.93], [5.808, 1.699, 0.463], [8.094, 6.688, 3.741], [3.546, 7.838, 2.295], [6.31, 9.753, 0.472], [5.737, 11.005, 7.954], [5.217, 2.797, 5.832], [3.632, 8.729, 6.139], [8.464, 3.873, 1.245]], "N": [[6.393, 6.26, 10.194], [11.293, 8.972, 4.199], [0.401, 2.074, 6.01], [8.621, 2.051, 8.848], [5.299, 4.823, 7.964], [1.776, 6.372, 0.105], [1.804, 10.881, 5.22], [8.521, 1.456, 0.248], [1.891, 9.895, 2.308], [5.476, 7.78, 0.962], [1.515, 7.193, 5.47], [8.311, 8.448, 5.173], [4.851, 4.249, 3.938], [7.917, 9.847, 7.684], [7.129, 0.026, 2.333], [6.97, 7.223, 7.604], [1.916, 1.043, 1.208], [9.115, 1.595, 2.898], [4.133, 2.793, 1.538], [0.648, 3.782, 3.804], [3.936, 4.957, 10.367]], "O": [[10.768, 7.61, 0.661], [6.547, 5.349, 5.658], [7.712, 8.534, 10.03], [7.95, 4.59, 7.865], [3.501, 5.316, 1.793], [6.576, 3.587, 10.052], [9.226, 10.805, 9.865], [0.063, 0.246, 3.738], [6.8, 1.391, 4.772], [1.194, 7.031, 2.656], [2.807, 2.22, 4.959], [2.518, 6.262, 7.78], [9.049, 4.449, 10.288], [3.957, 6.235, 5.597], [9.189, 4.495, 3.384], [7.947, 6.458, 1.14], [5.912, 9.383, 6.19], [10.984, 5.185, 1.719], [1.757, 2.19, 8.742], [6.749, 0.241, 9.972], [2.065, 4.364, 6.112], [4.347, 1.987, 8.032], [3.195, 11.156, 8.815], [5.219, 8.736, 9.173], [9.68, 10.516, 1.579], [3.657, 0.388, 3.329], [4.298, 10.76, 1.071], [2.098, 8.948, 7.947], [5.969, 4.921, 1.335], [6.73, 2.74, 2.422], [1.995, 9.422, 10.493], [10.645, 6.298, 4.176], [10.008, 8.4, 8.911], [3.615, 1.79, 10.546], [4.03, 9.093, 4.073], [1.905, 3.648, 0.29], [0.498, 10.805, 8.658], [10.482, 11.041, 6.138], [5.723, 6.873, 3.704], [4.401, 0.309, 5.804]], "Si": [[3.145, 1.454, 8.997], [1.892, 10.129, 9.064], [6.367, 6.409, 0.634], [8.331, 0.874, 10.013], [6.688, 5.526, 7.319], [3.115, 0.592, 4.852], [0.509, 6.542, 1.186], [4.676, 4.203, 2.254], [0.305, 0.554, 5.407], [6.465, 7.677, 9.2], [7.389, 8.666, 6.555], [5.461, 4.859, 9.67], [2.811, 2.319, 0.61], [8.731, 0.472, 1.632], [5.209, 5.704, 4.655], [0.53, 7.405, 4.134], [1.042, 10.161, 3.718], [2.807, 5.06, 0.275], [10.787, 4.834, 3.377], [1.374, 3.154, 5.175], [2.921, 11.197, 1.884], [7.448, 1.547, 3.284], [8.12, 3.625, 9.219], [8.777, 9.452, 9.042], [2.392, 5.979, 6.204]]}}, "run_times": ["melt and quench on the learned potential PET-MAD-S 1.6 (with VASP's single points, to correct its pressure), 6 runs (101 to 103 atoms): 6,497 to 7,190 s each on 4 vCPUs (AMD EPYC).", "r²SCAN+rVV10 relaxation in VASP, 6 runs (101 to 103 atoms): 371 to 2,497 s each on 16 vCPUs (AMD EPYC, Intel Xeon).", "r²SCAN response to a field in VASP, 4 runs (101 to 103 atoms): 2,423 to 3,950 s each on 16 vCPUs (AMD EPYC).", "r²SCAN+rVV10 force constants in VASP, 4 runs (101 to 103 atoms): 602 to 830 s each on 16 vCPUs (AMD EPYC, Intel Xeon).", "r²SCAN+rVV10 elastic constants in VASP, 6 runs (101 to 103 atoms): 918 to 1,447 s each on 16 vCPUs (AMD EPYC, Intel Xeon).", "HSE06 levels in VASP, 4 runs (101 to 103 atoms): 305 to 371 s each on 16 vCPUs (AMD EPYC, Intel Xeon).", "r²SCAN optical spectrum in VASP, 4 runs (101 to 103 atoms): 679 to 1,697 s each on 16 vCPUs (AMD EPYC, Intel Xeon)."]}